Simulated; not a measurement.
{"formula": "LiYF4", "space_group": "I4_1/a", "property": "the elastic constants, and the bulk, shear and Young's moduli", "method": {"name": "small strains, starting from the crystal as relaxed in vdW-DF-cx", "program": "VASP 6.6.1", "run_in": "vdW-DF-cx", "as_run": ["These runs relaxed the crystal again, and strained it, with the PAW file Y_sv.", "VASP strained the relaxed crystal, in vdW-DF-cx."], "in_general": "The cell is strained slightly along each independent direction, its atoms are relaxed, and the elastic constants are read from the stresses, in the ground state's own method and magnetic order. The moduli are Hill's means for a dense polycrystal at 0 K. They say how a perfect crystal gives at first, and nothing of when it yields or breaks. Our DFT code, VASP or ABINIT gives the forces and stresses, and our own scripts fit the constants to them. Outside our DFT code they also relax the atoms, and they correct VASP's stress for its cutoff."}, "notes": ["VASP strained the relaxed crystal, in vdW-DF-cx."], "structure": {"origin_choice": 2, "cell": {"a": 5.194, "c": 10.721}, "sites": [["Li", "4a", 0, 0.25, 0.125], ["Y", "4b", 0, 0.25, 0.625], ["F", "16f", 0.1664, 0.0318, 0.7934]], "relaxed_in": "vdW-DF-cx", "starting_structure": "a measured one from the Crystallography Open Database"}, "values": {"bulk_modulus_in_GPa": 82, "shear_modulus_in_GPa": 32, "Young's_modulus_in_GPa": 84}, "notes_on_the_results": {"notes": ["Elastic constants in GPa (atoms relaxed under strains of about 1%, x along a and y in the plane of a and b): C₁₁ = 120, C₁₂ = 53.1, C₁₃ = 59.6, C₃₃ = 161, C₄₄ = 38.1, C₆₆ = 20.5, C₁₆ = 11.9.", "A polycrystal, by Hill's mean: bulk modulus 82.0 GPa, shear modulus 31.6 GPa, Young's modulus 84.1 GPa, Poisson's ratio 0.33.", "These runs relaxed the crystal again, and strained it, with the PAW file Y_sv. The structure given here is from a relaxation with Y_sv_GW, and its volume is within 0.1% of theirs."]}, "run_times": {"this_calculation": ["VASP, vdW-DF-cx single point for the elastic constants, 2 runs (12 atoms): 32 s (32 k-points, spin-polarised, light settings) and 2.5 min (128 k-points) on 16 vCPUs (AMD EPYC).", "VASP, vdW-DF-cx relaxation for the elastic constants (12 atoms, 32 k-points, 3 steps): 92 s on 16 vCPUs (Intel Xeon).", "The learned potential PET-OMat, finite-difference Hessian to precondition DFT's relaxation for the elastic constants, 5 runs (12 atoms): 13 to 15 s each on 4 vCPUs, summing to 72 s.", "VASP, vdW-DF-cx relaxation in a fixed cell for the elastic constants, 5 runs (12 atoms, 128 k-points): from 67 s (1 step) to 6.2 min (3 steps) on 16 vCPUs (AMD EPYC), summing to 18 min.", "Together these used 6.0 vCPU-hours."]}}